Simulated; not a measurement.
{"material": "amorphous Ga₀.₆Ba₀.₄O₁.₃ on GaN", "family": "amorphous insulators on GaN and silicon carbide", "design": {"channel": "GaN", "host": "Ga", "guest": "Ba", "share": 0.4, "nitrogen": 0}, "what": "one periodic stack of amorphous Ga₀.₆Ba₀.₄O₁.₃ and GaN(0001), with two interfaces", "formula": "Ba20Ga150H18N120O74", "method": "Quenched from the melt with the learned potential PET-MAD, and partly relaxed in r²SCAN with the channel's inner planes held. The barriers use this stack's line-up, HSE06 edges for the channel, and dielectric-dependent PBE0 edges for the vibrating glass. The channel is two mirrored halves, whose backs are capped with hydrogen and face each other across a gap.", "check_against_measurements": {"summary": "Barriers for holes were compared with 18 photoemission values from three groups, mostly of simple oxides on GaN. A change of insulator within one group's values was 0.63 eV off, against 1.03 eV for predicting no change, but among the metal oxides alone it was hardly better than predicting no change. Barriers for electrons failed the same check (1.6 eV off, no better than no change), and oxynitrides, the interface's own dipole and the other properties are unchecked.", "properties": {"barrier for holes": {"bar": "missed, with an error in a change of 0.63 eV, where 0.5 was allowed and predicting no change gives 1.03", "least_change_taken_as_resolved": "0.65 eV"}}, "failed": {"barrier for electrons": "an error in a change of 1.63 eV, against a bar of 0.50 and 1.60 for predicting no change"}}, "known_limit": "Against 12 measured cases on GaN and SiC, ten of this method's conduction edges were within about 0.8 eV, as often high as low. MgO's was about 3 eV too low, and that of an oxide of Al and Ti 1.5 eV too high. So a change in the barrier for electrons between insulators was no better than predicting none.", "caveats": ["By our own rule, a cell is partly crystallised if its cations' strongest Bragg peak is over half a perfect crystal's. Glassy ones have 0.15 to 0.4 of it, and some lie between.", "The hybrid's gaps of these glasses can miss those of real films by about 2 eV either way. Silica's is 9.9 eV against a measured 8.9 (Afanas'ev and Stesmans, 2000), and MgO's barriers on GaN are 2.3 eV for holes and 0.1 for electrons, against a measured 1.2 and 2.8 (Supardan and colleagues, 2019)."], "against_photoemission": "This very pair wasn't compared. In the check's Ga₂O₃ on GaN, the insulator's conduction edge over the channel's valence edge is 0.38 eV below one group's measured value, and the barrier for holes is within 0.1 eV of one group's measured value. This design may miss by another amount.", "quench_ps": 13.8, "partly_crystallised": false, "strongest_bragg_peak_of_the_cations": 0.155, "barriers_ev": {"electrons": 2.291, "holes": -0.265}, "r2scan_gap_at_one_k_point_ev": 0.929, "largest_force_left_ev_angstrom": 0.215, "structure_from_learned_potential": {"lattice_angstrom": [[9.567, 5.524, 0.0], [-9.567, 5.524, 0.0], [0.0, 0.0, 50.067]], "sites_fractional": [["Ga", 0.9982, 0.5006, 0.5471], ["Ga", 0.1678, 0.835, 0.5616], ["Ga", 0.9994, 0.9971, 0.5624], ["Ga", 0.1623, 0.3335, 0.561], ["Ga", 0.3313, 0.6672, 0.5601], ["Ga", 0.332, 0.1696, 0.5627], ["Ga", 0.4977, 0.5013, 0.5596], ["Ga", 0.6678, 0.834, 0.5595], ["Ga", 0.4997, 0.0006, 0.5622], ["Ga", 0.6627, 0.328, 0.5612], ["Ga", 0.835, 0.6642, 0.5594], ["Ga", 0.8308, 0.1612, 0.559], ["N", 0.1671, 0.6696, 0.5472], ["N", 0.3326, 0.0019, 0.5492], ["N", 0.1638, 0.1664, 0.5486], ["N", 0.3296, 0.5005, 0.5473], ["N", 0.4977, 0.834, 0.5477], ["N", 0.4998, 0.3343, 0.5483], ["N", 0.6675, 0.6647, 0.5474], ["N", 0.8358, 0.9978, 0.5472], ["N", 0.6645, 0.1642, 0.5472], ["N", 0.827, 0.4939, 0.5458], ["N", 0.0027, 0.833, 0.5476], ["N", 0.998, 0.3317, 0.5464], ["Ga", 0.1716, 0.672, 0.5071], ["Ga", 0.3341, 0.0014, 0.5095], ["Ga", 0.1664, 0.1657, 0.5095], ["Ga", 0.3328, 0.4999, 0.5085], ["Ga", 0.5006, 0.8347, 0.5088], ["Ga", 0.4994, 0.3329, 0.509], ["Ga", 0.6663, 0.6664, 0.5085], ["Ga", 0.8342, 0.999, 0.5085], ["Ga", 0.6658, 0.1661, 0.5087], ["Ga", 0.8276, 0.499, 0.5068], ["Ga", 0.0009, 0.8342, 0.5088], ["Ga", 0.0001, 0.3285, 0.5069], ["N", 0.0, 0.5, 0.4957], ["N", 0.1667, 0.8333, 0.4957], ["N", 0.0, 0.0, 0.4957], ["N", 0.1667, 0.3333, 0.4957], ["N", 0.3333, 0.6667, 0.4957], ["N", 0.3333, 0.1667, 0.4957], ["N", 0.5, 0.5, 0.4957], ["N", 0.6667, 0.8333, 0.4957], ["N", 0.5, 0.0, 0.4957], ["N", 0.6667, 0.3333, 0.4957], ["N", 0.8333, 0.6667, 0.4957], ["N", 0.8333, 0.1667, 0.4957], ["Ga", 0.0, 0.5, 0.4567], ["Ga", 0.1667, 0.8333, 0.4567], ["Ga", 0.0, 0.0, 0.4567], ["Ga", 0.1667, 0.3333, 0.4567], ["Ga", 0.3333, 0.6667, 0.4567], ["Ga", 0.3333, 0.1667, 0.4567], ["Ga", 0.5, 0.5, 0.4567], ["Ga", 0.6667, 0.8333, 0.4567], ["Ga", 0.5, 0.0, 0.4567], ["Ga", 0.6667, 0.3333, 0.4567], ["Ga", 0.8333, 0.6667, 0.4567], ["Ga", 0.8333, 0.1667, 0.4567], ["N", 0.1667, 0.6667, 0.4439], ["N", 0.3333, 1.0, 0.4439], ["N", 0.1667, 0.1667, 0.4439], ["N", 0.3333, 0.5, 0.4439], ["N", 0.5, 0.8333, 0.4439], ["N", 0.5, 0.3333, 0.4439], ["N", 0.6667, 0.6667, 0.4439], ["N", 0.8333, 1.0, 0.4439], ["N", 0.6667, 0.1667, 0.4439], ["N", 0.8333, 0.5, 0.4439], ["N", 0.0, 0.8333, 0.4439], ["N", 1.0, 0.3333, 0.4439], ["Ga", 0.1667, 0.6667, 0.4048], ["Ga", 0.3333, 1.0, 0.4048], ["Ga", 0.1667, 0.1667, 0.4048], ["Ga", 0.3333, 0.5, 0.4048], ["Ga", 0.5, 0.8333, 0.4048], ["Ga", 0.5, 0.3333, 0.4048], ["Ga", 0.6667, 0.6667, 0.4048], ["Ga", 0.8333, 1.0, 0.4048], ["Ga", 0.6667, 0.1667, 0.4048], ["Ga", 0.8333, 0.5, 0.4048], ["Ga", 0.0, 0.8333, 0.4048], ["Ga", 1.0, 0.3333, 0.4048], ["N", 0.0, 0.5, 0.392], ["N", 0.1667, 0.8333, 0.392], ["N", 0.0, 0.0, 0.392], ["N", 0.1667, 0.3333, 0.392], ["N", 0.3333, 0.6667, 0.392], ["N", 0.3333, 0.1667, 0.392], ["N", 0.5, 0.5, 0.392], ["N", 0.6667, 0.8333, 0.392], ["N", 0.5, 0.0, 0.392], ["N", 0.6667, 0.3333, 0.392], ["N", 0.8333, 0.6667, 0.392], ["N", 0.8333, 0.1667, 0.392], ["Ga", 0.0, 0.5, 0.3529], ["Ga", 0.1667, 0.8333, 0.3529], ["Ga", 0.0, 0.0, 0.3529], ["Ga", 0.1667, 0.3333, 0.3529], ["Ga", 0.3333, 0.6667, 0.3529], ["Ga", 0.3333, 0.1667, 0.3529], ["Ga", 0.5, 0.5, 0.3529], ["Ga", 0.6667, 0.8333, 0.3529], ["Ga", 0.5, 0.0, 0.3529], ["Ga", 0.6667, 0.3333, 0.3529], ["Ga", 0.8333, 0.6667, 0.3529], ["Ga", 0.8333, 0.1667, 0.3529], ["N", 0.1667, 0.6667, 0.3401], ["N", 0.3333, 1.0, 0.3401], ["N", 0.1667, 0.1667, 0.3401], ["N", 0.3333, 0.5, 0.3401], ["N", 0.5, 0.8333, 0.3401], ["N", 0.5, 0.3333, 0.3401], ["N", 0.6667, 0.6667, 0.3401], ["N", 0.8333, 1.0, 0.3401], ["N", 0.6667, 0.1667, 0.3401], ["N", 0.8333, 0.5, 0.3401], ["N", 0.0, 0.8333, 0.3401], ["N", 1.0, 0.3333, 0.3401], ["H", 0.3333, 1.0, 0.3197], ["H", 0.1667, 0.1667, 0.3197], ["H", 0.3333, 0.5, 0.3197], ["H", 0.5, 0.8333, 0.3197], ["H", 0.6667, 0.6667, 0.3197], ["H", 0.6667, 0.1667, 0.3197], ["H", 0.8333, 0.5, 0.3197], ["H", 0.0, 0.8333, 0.3197], ["H", 1.0, 0.3333, 0.3197], ["Ga", 0.0027, 0.506, 0.9997], ["Ga", 0.1713, 0.834, 0.9996], ["Ga", 0.0036, 0.0016, 0.0023], ["Ga", 0.1681, 0.3366, 0.0062], ["Ga", 0.3404, 0.6745, 0.9998], ["Ga", 0.3386, 0.1681, 0.9993], ["Ga", 0.498, 0.4973, 0.9963], ["Ga", 0.6726, 0.8355, 0.9993], ["Ga", 0.5046, 0.0036, 0.9991], ["Ga", 0.668, 0.3349, 0.0003], ["Ga", 0.8351, 0.6685, 0.01], ["Ga", 0.8342, 0.1664, 0.999], ["N", 0.1698, 0.6693, 0.0132], ["N", 0.3345, 0.0004, 0.0126], ["N", 0.1721, 0.1703, 0.0128], ["N", 0.3362, 0.5038, 0.0122], ["N", 0.5083, 0.8386, 0.0126], ["N", 0.4997, 0.3347, 0.0125], ["N", 0.6647, 0.6649, 0.0129], ["N", 0.8378, 0.0022, 0.0135], ["N", 0.6718, 0.1701, 0.013], ["N", 0.8352, 0.5004, 0.0138], ["N", 0.0056, 0.8352, 0.0138], ["N", 0.0005, 0.3368, 0.0124], ["Ga", 0.1674, 0.6673, 0.0518], ["Ga", 0.3342, 0.0001, 0.0516], ["Ga", 0.1684, 0.1665, 0.0527], ["Ga", 0.3358, 0.5025, 0.052], ["Ga", 0.5014, 0.8349, 0.0515], ["Ga", 0.4999, 0.3338, 0.0513], ["Ga", 0.663, 0.6664, 0.0525], ["Ga", 0.8329, 0.0002, 0.052], ["Ga", 0.667, 0.1664, 0.0516], ["Ga", 0.8332, 0.4969, 0.0531], ["Ga", 0.0035, 0.8357, 0.0534], ["Ga", 0.9982, 0.3332, 0.0522], ["N", 0.0, 0.5, 0.0647], ["N", 0.1667, 0.8333, 0.0647], ["N", 0.0, 0.0, 0.0647], ["N", 0.1667, 0.3333, 0.0647], ["N", 0.3333, 0.6667, 0.0647], ["N", 0.3333, 0.1667, 0.0647], ["N", 0.5, 0.5, 0.0647], ["N", 0.6667, 0.8333, 0.0647], ["N", 0.5, 0.0, 0.0647], ["N", 0.6667, 0.3333, 0.0647], ["N", 0.8333, 0.6667, 0.0647], ["N", 0.8333, 0.1667, 0.0647], ["Ga", 0.0, 0.5, 0.1037], ["Ga", 0.1667, 0.8333, 0.1037], ["Ga", 0.0, 0.0, 0.1037], ["Ga", 0.1667, 0.3333, 0.1037], ["Ga", 0.3333, 0.6667, 0.1037], ["Ga", 0.3333, 0.1667, 0.1037], ["Ga", 0.5, 0.5, 0.1037], ["Ga", 0.6667, 0.8333, 0.1037], ["Ga", 0.5, 0.0, 0.1037], ["Ga", 0.6667, 0.3333, 0.1037], ["Ga", 0.8333, 0.6667, 0.1037], ["Ga", 0.8333, 0.1667, 0.1037], ["N", 0.1667, 0.6667, 0.1165], ["N", 0.3333, 1.0, 0.1165], ["N", 0.1667, 0.1667, 0.1165], ["N", 0.3333, 0.5, 0.1165], ["N", 0.5, 0.8333, 0.1165], ["N", 0.5, 0.3333, 0.1165], ["N", 0.6667, 0.6667, 0.1165], ["N", 0.8333, 1.0, 0.1165], ["N", 0.6667, 0.1667, 0.1165], ["N", 0.8333, 0.5, 0.1165], ["N", 0.0, 0.8333, 0.1165], ["N", 1.0, 0.3333, 0.1165], ["Ga", 0.1667, 0.6667, 0.1556], ["Ga", 0.3333, 1.0, 0.1556], ["Ga", 0.1667, 0.1667, 0.1556], ["Ga", 0.3333, 0.5, 0.1556], ["Ga", 0.5, 0.8333, 0.1556], ["Ga", 0.5, 0.3333, 0.1556], ["Ga", 0.6667, 0.6667, 0.1556], ["Ga", 0.8333, 1.0, 0.1556], ["Ga", 0.6667, 0.1667, 0.1556], ["Ga", 0.8333, 0.5, 0.1556], ["Ga", 0.0, 0.8333, 0.1556], ["Ga", 1.0, 0.3333, 0.1556], ["N", 0.0, 0.5, 0.1684], ["N", 0.1667, 0.8333, 0.1684], ["N", 0.0, 0.0, 0.1684], ["N", 0.1667, 0.3333, 0.1684], ["N", 0.3333, 0.6667, 0.1684], ["N", 0.3333, 0.1667, 0.1684], ["N", 0.5, 0.5, 0.1684], ["N", 0.6667, 0.8333, 0.1684], ["N", 0.5, 0.0, 0.1684], ["N", 0.6667, 0.3333, 0.1684], ["N", 0.8333, 0.6667, 0.1684], ["N", 0.8333, 0.1667, 0.1684], ["Ga", 0.0, 0.5, 0.2075], ["Ga", 0.1667, 0.8333, 0.2075], ["Ga", 0.0, 0.0, 0.2075], ["Ga", 0.1667, 0.3333, 0.2075], ["Ga", 0.3333, 0.6667, 0.2075], ["Ga", 0.3333, 0.1667, 0.2075], ["Ga", 0.5, 0.5, 0.2075], ["Ga", 0.6667, 0.8333, 0.2075], ["Ga", 0.5, 0.0, 0.2075], ["Ga", 0.6667, 0.3333, 0.2075], ["Ga", 0.8333, 0.6667, 0.2075], ["Ga", 0.8333, 0.1667, 0.2075], ["N", 0.1667, 0.6667, 0.2203], ["N", 0.3333, 1.0, 0.2203], ["N", 0.1667, 0.1667, 0.2203], ["N", 0.3333, 0.5, 0.2203], ["N", 0.5, 0.8333, 0.2203], ["N", 0.5, 0.3333, 0.2203], ["N", 0.6667, 0.6667, 0.2203], ["N", 0.8333, 1.0, 0.2203], ["N", 0.6667, 0.1667, 0.2203], ["N", 0.8333, 0.5, 0.2203], ["N", 0.0, 0.8333, 0.2203], ["N", 1.0, 0.3333, 0.2203], ["H", 0.3333, 1.0, 0.2407], ["H", 0.1667, 0.1667, 0.2407], ["H", 0.3333, 0.5, 0.2407], ["H", 0.5, 0.8333, 0.2407], ["H", 0.6667, 0.6667, 0.2407], ["H", 0.6667, 0.1667, 0.2407], ["H", 0.8333, 0.5, 0.2407], ["H", 0.0, 0.8333, 0.2407], ["H", 1.0, 0.3333, 0.2407], ["Ba", 0.2918, 0.0378, 0.872], ["O", 0.5275, 0.5584, 0.7347], ["O", 0.019, 0.0898, 0.8672], ["O", 0.7101, 0.843, 0.9635], ["O", 0.3163, 0.3429, 0.6463], ["Ga", 0.4624, 0.7437, 0.668], ["O", 0.6752, 0.537, 0.9039], ["Ga", 0.9981, 0.7722, 0.8187], ["O", 0.8928, 0.3494, 0.6973], ["O", 0.6825, 0.3246, 0.5979], ["Ga", 0.4781, 0.6769, 0.7187], ["Ba", 0.7955, 0.7854, 0.8712], ["O", 0.5976, 0.8306, 0.878], ["Ga", 0.0385, 0.1026, 0.9029], ["Ga", 0.8898, 0.496, 0.8536], ["O", 0.3362, 0.1502, 0.9617], ["Ba", 0.8151, 0.955, 0.6377], ["O", 0.33, 0.6806, 0.5978], ["O", 0.3893, 0.7093, 0.7454], ["O", 0.413, 0.8432, 0.6459], ["O", 0.9925, 0.7653, 0.7824], ["O", 0.0201, 0.529, 0.7454], ["O", 0.3518, 0.576, 0.6885], ["O", 0.1832, 0.5811, 0.92], ["O", 0.9423, 0.0891, 0.6794], ["O", 0.7574, 0.4916, 0.7271], ["O", 0.3382, 0.2018, 0.5987], ["Ga", 0.7545, 0.3074, 0.6716], ["Ga", 0.3676, 0.4103, 0.681], ["Ba", 0.924, 0.3506, 0.9215], ["Ga", 0.9217, 0.5129, 0.7155], ["O", 0.9405, 0.8992, 0.8271], ["O", 0.4328, 0.3104, 0.8789], ["Ba", 0.392, 0.0873, 0.6423], ["Ga", 0.5661, 0.0903, 0.7767], ["O", 0.8551, 0.9811, 0.9154], ["Ba", 0.2726, 0.1741, 0.7713], ["O", 0.5008, 0.5072, 0.9608], ["O", 0.6662, 0.2237, 0.8009], ["Ga", 0.4953, 0.5207, 0.7727], ["O", 0.3061, 0.422, 0.7786], ["Ba", 0.656, 0.5238, 0.6349], ["O", 0.8475, 0.6155, 0.8351], ["Ga", 0.523, 0.1904, 0.9488], ["O", 0.5555, 0.4025, 0.7812], ["Ba", 0.1953, 0.7902, 0.7523], ["O", 0.4695, 0.5104, 0.5966], ["O", 0.3322, 0.839, 0.8922], ["Ga", 0.9991, 0.6673, 0.6595], ["Ba", 0.3586, 0.4471, 0.9131], ["O", 0.5507, 0.6899, 0.6434], ["Ga", 0.4384, 0.8097, 0.8642], ["O", 0.9519, 0.4168, 0.8296], ["Ga", 0.3081, 0.3415, 0.6104], ["Ga", 0.4813, 0.775, 0.7786], ["O", 0.1709, 0.8695, 0.6559], ["Ga", 0.3287, 0.8806, 0.8149], ["O", 0.0187, 0.9969, 0.9656], ["O", 0.509, 0.0231, 0.5988], ["O", 0.375, 0.0049, 0.7861], ["O", 0.3425, 0.7075, 0.9645], ["Ba", 0.1905, 0.4551, 0.8217], ["Ga", 0.4931, 0.6871, 0.6096], ["O", 0.2055, 0.2936, 0.6987], ["O", 0.1584, 0.8312, 0.9615], ["Ga", 0.2582, 0.7594, 0.6248], ["Ba", 0.7518, 0.0697, 0.7178], ["O", 0.5933, 0.1387, 0.7412], ["Ba", 0.8544, 0.919, 0.7793], ["O", 0.9047, 0.7529, 0.6436], ["O", 0.9916, 0.9642, 0.5985], ["O", 0.5756, 0.1994, 0.6827], ["O", 0.9943, 0.1653, 0.809], ["Ga", 0.1845, 0.6557, 0.8866], ["Ba", 0.5241, 0.3188, 0.8281], ["O", 0.1666, 0.8219, 0.5998], ["O", 0.7232, 0.343, 0.8669], ["Ga", 0.1717, 0.8863, 0.6924], ["O", 0.0382, 0.6823, 0.696], ["Ba", 0.7545, 0.6116, 0.9466], ["O", 0.5139, 0.033, 0.9634], ["O", 0.868, 0.6429, 0.5941], ["O", 0.5669, 0.2008, 0.9141], ["O", 0.6683, 0.3479, 0.9642], ["Ga", 0.4756, 0.1332, 0.715], ["Ba", 0.9516, 0.4489, 0.6071], ["Ga", 0.5801, 0.4369, 0.7187], ["O", 0.8421, 0.4789, 0.6545], ["O", 0.9965, 0.5764, 0.8838], ["O", 0.5497, 0.4644, 0.6833], ["O", 0.6559, 0.8204, 0.5954], ["Ba", 0.8201, 0.4766, 0.7809], ["O", 0.6256, 0.9584, 0.7766], ["Ba", 0.1561, 0.4078, 0.7407], ["O", 0.7591, 0.1949, 0.6437], ["Ga", 0.1704, 0.9977, 0.9476], ["Ga", 0.9935, 0.8098, 0.6112], ["O", 0.113, 0.6086, 0.641], ["Ga", 0.6808, 0.1604, 0.6099], ["Ga", 0.8647, 0.0058, 0.951], ["O", 0.9928, 0.1255, 0.7392], ["O", 0.1035, 0.2702, 0.9185], ["O", 0.4293, 0.2627, 0.7258], ["Ga", 0.0686, 0.0907, 0.8316], ["O", 0.8571, 0.1585, 0.9632], ["O", 0.8359, 0.1663, 0.5952], ["Ga", 0.1754, 0.6679, 0.95], ["O", 0.2545, 0.1575, 0.8256], ["O", 0.0041, 0.5331, 0.9638], ["Ba", 0.0686, 0.3389, 0.6615], ["O", 0.1559, 0.3471, 0.5976], ["Ga", 0.6049, 0.3554, 0.8919], ["Ba", 0.5421, 0.8875, 0.9262], ["O", 0.4682, 0.9496, 0.8405], ["O", 0.1346, 0.0062, 0.9132], ["O", 0.2951, 0.6204, 0.8633], ["O", 0.1691, 0.8281, 0.8341], ["O", 0.5862, 0.6948, 0.7874], ["O", 0.5839, 0.8247, 0.6962], ["O", 0.344, 0.9508, 0.7074], ["Ba", 0.7783, 0.1501, 0.8353], ["O", 0.3216, 0.7281, 0.7979], ["Ga", 0.0617, 0.1057, 0.7067], ["O", 0.1054, 0.9709, 0.7137]]}, "structure_after_r2scan": {"lattice_angstrom": [[9.567, 5.524, 0.0], [-9.567, 5.524, 0.0], [0.0, 0.0, 50.067]], "sites_fractional": [["Ga", 0.9975, 0.5003, 0.5475], ["Ga", 0.167, 0.8331, 0.5617], ["Ga", 0.9976, 0.9945, 0.5626], ["Ga", 0.1611, 0.3324, 0.5608], ["Ga", 0.3303, 0.6652, 0.5606], ["Ga", 0.3311, 0.1701, 0.5622], ["Ga", 0.4966, 0.503, 0.5608], ["Ga", 0.6646, 0.8333, 0.5605], ["Ga", 0.4969, 0.9984, 0.5626], ["Ga", 0.6613, 0.3259, 0.5616], ["Ga", 0.8335, 0.6629, 0.5596], ["Ga", 0.829, 0.1592, 0.5587], ["N", 0.1666, 0.6686, 0.5468], ["N", 0.3313, 0.0015, 0.5491], ["N", 0.1615, 0.1647, 0.5484], ["N", 0.3286, 0.4992, 0.5471], ["N", 0.4956, 0.8329, 0.5477], ["N", 0.5002, 0.336, 0.5484], ["N", 0.6666, 0.6653, 0.5479], ["N", 0.834, 0.9954, 0.5473], ["N", 0.6621, 0.1622, 0.5471], ["N", 0.8256, 0.4925, 0.5459], ["N", 0.0016, 0.8311, 0.5475], ["N", 0.9966, 0.3307, 0.5462], ["Ga", 0.1716, 0.6719, 0.5074], ["Ga", 0.334, 0.0012, 0.5097], ["Ga", 0.1659, 0.1654, 0.5095], ["Ga", 0.333, 0.4999, 0.5087], ["Ga", 0.5003, 0.8346, 0.5091], ["Ga", 0.4996, 0.3336, 0.5094], ["Ga", 0.666, 0.6666, 0.509], ["Ga", 0.8339, 0.9982, 0.5088], ["Ga", 0.6651, 0.1658, 0.5088], ["Ga", 0.8274, 0.4988, 0.5071], ["Ga", 0.0009, 0.8342, 0.5091], ["Ga", 0.0001, 0.3287, 0.5071], ["N", 0.0, 0.5, 0.4957], ["N", 0.1667, 0.8333, 0.4957], ["N", 0.0, 0.0, 0.4957], ["N", 0.1667, 0.3333, 0.4957], ["N", 0.3333, 0.6667, 0.4957], ["N", 0.3333, 0.1667, 0.4957], ["N", 0.5, 0.5, 0.4957], ["N", 0.6667, 0.8333, 0.4957], ["N", 0.5, 0.0, 0.4957], ["N", 0.6667, 0.3333, 0.4957], ["N", 0.8333, 0.6667, 0.4957], ["N", 0.8333, 0.1667, 0.4957], ["Ga", 0.0, 0.5, 0.4567], ["Ga", 0.1667, 0.8333, 0.4567], ["Ga", 0.0, 0.0, 0.4567], ["Ga", 0.1667, 0.3333, 0.4567], ["Ga", 0.3333, 0.6667, 0.4567], ["Ga", 0.3333, 0.1667, 0.4567], ["Ga", 0.5, 0.5, 0.4567], ["Ga", 0.6667, 0.8333, 0.4567], ["Ga", 0.5, 0.0, 0.4567], ["Ga", 0.6667, 0.3333, 0.4567], ["Ga", 0.8333, 0.6667, 0.4567], ["Ga", 0.8333, 0.1667, 0.4567], ["N", 0.1667, 0.6667, 0.4439], ["N", 0.3333, 1.0, 0.4439], ["N", 0.1667, 0.1667, 0.4439], ["N", 0.3333, 0.5, 0.4439], ["N", 0.5, 0.8333, 0.4439], ["N", 0.5, 0.3333, 0.4439], ["N", 0.6667, 0.6667, 0.4439], ["N", 0.8333, 1.0, 0.4439], ["N", 0.6667, 0.1667, 0.4439], ["N", 0.8333, 0.5, 0.4439], ["N", 0.0, 0.8333, 0.4439], ["N", 1.0, 0.3333, 0.4439], ["Ga", 0.1667, 0.6667, 0.4048], ["Ga", 0.3333, 1.0, 0.4048], ["Ga", 0.1667, 0.1667, 0.4048], ["Ga", 0.3333, 0.5, 0.4048], ["Ga", 0.5, 0.8333, 0.4048], ["Ga", 0.5, 0.3333, 0.4048], ["Ga", 0.6667, 0.6667, 0.4048], ["Ga", 0.8333, 1.0, 0.4048], ["Ga", 0.6667, 0.1667, 0.4048], ["Ga", 0.8333, 0.5, 0.4048], ["Ga", 0.0, 0.8333, 0.4048], ["Ga", 1.0, 0.3333, 0.4048], ["N", 0.0, 0.5, 0.392], ["N", 0.1667, 0.8333, 0.392], ["N", 0.0, 0.0, 0.392], ["N", 0.1667, 0.3333, 0.392], ["N", 0.3333, 0.6667, 0.392], ["N", 0.3333, 0.1667, 0.392], ["N", 0.5, 0.5, 0.392], ["N", 0.6667, 0.8333, 0.392], ["N", 0.5, 0.0, 0.392], ["N", 0.6667, 0.3333, 0.392], ["N", 0.8333, 0.6667, 0.392], ["N", 0.8333, 0.1667, 0.392], ["Ga", 0.0, 0.5, 0.3529], ["Ga", 0.1667, 0.8333, 0.3529], ["Ga", 0.0, 0.0, 0.3529], ["Ga", 0.1667, 0.3333, 0.3529], ["Ga", 0.3333, 0.6667, 0.3529], ["Ga", 0.3333, 0.1667, 0.3529], ["Ga", 0.5, 0.5, 0.3529], ["Ga", 0.6667, 0.8333, 0.3529], ["Ga", 0.5, 0.0, 0.3529], ["Ga", 0.6667, 0.3333, 0.3529], ["Ga", 0.8333, 0.6667, 0.3529], ["Ga", 0.8333, 0.1667, 0.3529], ["N", 0.1667, 0.6667, 0.3401], ["N", 0.3333, 1.0, 0.3401], ["N", 0.1667, 0.1667, 0.3401], ["N", 0.3333, 0.5, 0.3401], ["N", 0.5, 0.8333, 0.3401], ["N", 0.5, 0.3333, 0.3401], ["N", 0.6667, 0.6667, 0.3401], ["N", 0.8333, 1.0, 0.3401], ["N", 0.6667, 0.1667, 0.3401], ["N", 0.8333, 0.5, 0.3401], ["N", 0.0, 0.8333, 0.3401], ["N", 1.0, 0.3333, 0.3401], ["H", 0.3333, 1.0, 0.3197], ["H", 0.1667, 0.1667, 0.3197], ["H", 0.3333, 0.5, 0.3197], ["H", 0.5, 0.8333, 0.3197], ["H", 0.6667, 0.6667, 0.3197], ["H", 0.6667, 0.1667, 0.3197], ["H", 0.8333, 0.5, 0.3197], ["H", 0.0, 0.8333, 0.3197], ["H", 1.0, 0.3333, 0.3197], ["Ga", 0.002, 0.5053, 0.9995], ["Ga", 0.1712, 0.8335, 0.9992], ["Ga", 0.0023, 0.0016, 0.0019], ["Ga", 0.1681, 0.3366, 0.0058], ["Ga", 0.339, 0.674, 0.9995], ["Ga", 0.3382, 0.1677, 0.9992], ["Ga", 0.4973, 0.4974, 0.996], ["Ga", 0.6719, 0.8353, 0.999], ["Ga", 0.5042, 0.0029, 0.9988], ["Ga", 0.6671, 0.334, 1.0], ["Ga", 0.8349, 0.6685, 0.0083], ["Ga", 0.8347, 0.1667, 0.9987], ["N", 0.1689, 0.6692, 0.0133], ["N", 0.3344, 0.9999, 0.0127], ["N", 0.1715, 0.17, 0.0128], ["N", 0.3357, 0.5041, 0.0123], ["N", 0.5075, 0.838, 0.0125], ["N", 0.4992, 0.3344, 0.0126], ["N", 0.665, 0.6653, 0.0128], ["N", 0.8372, 0.0021, 0.0135], ["N", 0.6718, 0.1698, 0.0129], ["N", 0.8343, 0.5002, 0.0137], ["N", 0.0052, 0.8353, 0.0135], ["N", 0.0005, 0.3368, 0.0125], ["Ga", 0.1673, 0.6674, 0.0516], ["Ga", 0.3342, 1.0, 0.0514], ["Ga", 0.1683, 0.1665, 0.0524], ["Ga", 0.3357, 0.5026, 0.0517], ["Ga", 0.5013, 0.8349, 0.0512], ["Ga", 0.4998, 0.3338, 0.0511], ["Ga", 0.6635, 0.6665, 0.052], ["Ga", 0.8327, 0.0002, 0.0518], ["Ga", 0.667, 0.1664, 0.0513], ["Ga", 0.833, 0.4974, 0.0527], ["Ga", 0.003, 0.8352, 0.0528], ["Ga", 0.9981, 0.3333, 0.052], ["N", 0.0, 0.5, 0.0647], ["N", 0.1667, 0.8333, 0.0647], ["N", 0.0, 0.0, 0.0647], ["N", 0.1667, 0.3333, 0.0647], ["N", 0.3333, 0.6667, 0.0647], ["N", 0.3333, 0.1667, 0.0647], ["N", 0.5, 0.5, 0.0647], ["N", 0.6667, 0.8333, 0.0647], ["N", 0.5, 0.0, 0.0647], ["N", 0.6667, 0.3333, 0.0647], ["N", 0.8333, 0.6667, 0.0647], ["N", 0.8333, 0.1667, 0.0647], ["Ga", 0.0, 0.5, 0.1037], ["Ga", 0.1667, 0.8333, 0.1037], ["Ga", 0.0, 0.0, 0.1037], ["Ga", 0.1667, 0.3333, 0.1037], ["Ga", 0.3333, 0.6667, 0.1037], ["Ga", 0.3333, 0.1667, 0.1037], ["Ga", 0.5, 0.5, 0.1037], ["Ga", 0.6667, 0.8333, 0.1037], ["Ga", 0.5, 0.0, 0.1037], ["Ga", 0.6667, 0.3333, 0.1037], ["Ga", 0.8333, 0.6667, 0.1037], ["Ga", 0.8333, 0.1667, 0.1037], ["N", 0.1667, 0.6667, 0.1165], ["N", 0.3333, 1.0, 0.1165], ["N", 0.1667, 0.1667, 0.1165], ["N", 0.3333, 0.5, 0.1165], ["N", 0.5, 0.8333, 0.1165], ["N", 0.5, 0.3333, 0.1165], ["N", 0.6667, 0.6667, 0.1165], ["N", 0.8333, 1.0, 0.1165], ["N", 0.6667, 0.1667, 0.1165], ["N", 0.8333, 0.5, 0.1165], ["N", 0.0, 0.8333, 0.1165], ["N", 1.0, 0.3333, 0.1165], ["Ga", 0.1667, 0.6667, 0.1556], ["Ga", 0.3333, 1.0, 0.1556], ["Ga", 0.1667, 0.1667, 0.1556], ["Ga", 0.3333, 0.5, 0.1556], ["Ga", 0.5, 0.8333, 0.1556], ["Ga", 0.5, 0.3333, 0.1556], ["Ga", 0.6667, 0.6667, 0.1556], ["Ga", 0.8333, 1.0, 0.1556], ["Ga", 0.6667, 0.1667, 0.1556], ["Ga", 0.8333, 0.5, 0.1556], ["Ga", 0.0, 0.8333, 0.1556], ["Ga", 1.0, 0.3333, 0.1556], ["N", 0.0, 0.5, 0.1684], ["N", 0.1667, 0.8333, 0.1684], ["N", 0.0, 0.0, 0.1684], ["N", 0.1667, 0.3333, 0.1684], ["N", 0.3333, 0.6667, 0.1684], ["N", 0.3333, 0.1667, 0.1684], ["N", 0.5, 0.5, 0.1684], ["N", 0.6667, 0.8333, 0.1684], ["N", 0.5, 0.0, 0.1684], ["N", 0.6667, 0.3333, 0.1684], ["N", 0.8333, 0.6667, 0.1684], ["N", 0.8333, 0.1667, 0.1684], ["Ga", 0.0, 0.5, 0.2075], ["Ga", 0.1667, 0.8333, 0.2075], ["Ga", 0.0, 0.0, 0.2075], ["Ga", 0.1667, 0.3333, 0.2075], ["Ga", 0.3333, 0.6667, 0.2075], ["Ga", 0.3333, 0.1667, 0.2075], ["Ga", 0.5, 0.5, 0.2075], ["Ga", 0.6667, 0.8333, 0.2075], ["Ga", 0.5, 0.0, 0.2075], ["Ga", 0.6667, 0.3333, 0.2075], ["Ga", 0.8333, 0.6667, 0.2075], ["Ga", 0.8333, 0.1667, 0.2075], ["N", 0.1667, 0.6667, 0.2203], ["N", 0.3333, 1.0, 0.2203], ["N", 0.1667, 0.1667, 0.2203], ["N", 0.3333, 0.5, 0.2203], ["N", 0.5, 0.8333, 0.2203], ["N", 0.5, 0.3333, 0.2203], ["N", 0.6667, 0.6667, 0.2203], ["N", 0.8333, 1.0, 0.2203], ["N", 0.6667, 0.1667, 0.2203], ["N", 0.8333, 0.5, 0.2203], ["N", 0.0, 0.8333, 0.2203], ["N", 1.0, 0.3333, 0.2203], ["H", 0.3333, 1.0, 0.2407], ["H", 0.1667, 0.1667, 0.2407], ["H", 0.3333, 0.5, 0.2407], ["H", 0.5, 0.8333, 0.2407], ["H", 0.6667, 0.6667, 0.2407], ["H", 0.6667, 0.1667, 0.2407], ["H", 0.8333, 0.5, 0.2407], ["H", 0.0, 0.8333, 0.2407], ["H", 1.0, 0.3333, 0.2407], ["Ba", 0.2732, 0.0188, 0.8709], ["O", 0.5186, 0.5291, 0.7338], ["O", 0.0144, 0.0402, 0.8662], ["O", 0.7089, 0.8439, 0.9633], ["O", 0.313, 0.3319, 0.6455], ["Ga", 0.4742, 0.7237, 0.6687], ["O", 0.662, 0.5238, 0.9023], ["Ga", 0.9922, 0.7522, 0.8168], ["O", 0.8913, 0.333, 0.6968], ["O", 0.6804, 0.3179, 0.5982], ["Ga", 0.4745, 0.6548, 0.7193], ["Ba", 0.7889, 0.7641, 0.8684], ["O", 0.5788, 0.7918, 0.8799], ["Ga", 0.0331, 0.095, 0.9006], ["Ga", 0.8828, 0.4803, 0.8528], ["O", 0.3346, 0.1464, 0.962], ["Ba", 0.8147, 0.9464, 0.6382], ["O", 0.3198, 0.6752, 0.5974], ["O", 0.3798, 0.6797, 0.7459], ["O", 0.4277, 0.8045, 0.6413], ["O", 0.9866, 0.7427, 0.7805], ["O", 0.0158, 0.5071, 0.7451], ["O", 0.3543, 0.5585, 0.6881], ["O", 0.1753, 0.5756, 0.9199], ["O", 0.9408, 0.0762, 0.6793], ["O", 0.7566, 0.4786, 0.7254], ["O", 0.3381, 0.2086, 0.5977], ["Ga", 0.7506, 0.2879, 0.6716], ["Ga", 0.3665, 0.3929, 0.6806], ["Ba", 0.9211, 0.3459, 0.9199], ["Ga", 0.9206, 0.4954, 0.7151], ["O", 0.9294, 0.8774, 0.8234], ["O", 0.4259, 0.2971, 0.8759], ["Ba", 0.3911, 0.1131, 0.6415], ["Ga", 0.5648, 0.0667, 0.7757], ["O", 0.8503, 0.987, 0.9147], ["Ba", 0.264, 0.1472, 0.7694], ["O", 0.499, 0.5081, 0.9608], ["O", 0.6673, 0.2017, 0.7996], ["Ga", 0.4868, 0.4926, 0.7719], ["O", 0.2982, 0.3952, 0.7781], ["Ba", 0.6568, 0.5165, 0.6335], ["O", 0.8412, 0.5979, 0.8336], ["Ga", 0.52, 0.186, 0.9485], ["O", 0.547, 0.3741, 0.7799], ["Ba", 0.1927, 0.7673, 0.7518], ["O", 0.4681, 0.5191, 0.5972], ["O", 0.3253, 0.8271, 0.8911], ["Ga", 0.9885, 0.6396, 0.6597], ["Ba", 0.36, 0.455, 0.9047], ["O", 0.5713, 0.6838, 0.6438], ["Ga", 0.4312, 0.7901, 0.8642], ["O", 0.9479, 0.399, 0.8301], ["Ga", 0.3107, 0.351, 0.6098], ["Ga", 0.4747, 0.7492, 0.7786], ["O", 0.2069, 0.8667, 0.6533], ["Ga", 0.3245, 0.8602, 0.8144], ["O", 0.0174, 0.9983, 0.9654], ["O", 0.5032, 0.0207, 0.5992], ["O", 0.3744, 0.9848, 0.7855], ["O", 0.3378, 0.7069, 0.9644], ["Ba", 0.1842, 0.4363, 0.8205], ["Ga", 0.4872, 0.7058, 0.6133], ["O", 0.204, 0.2757, 0.6977], ["O", 0.1572, 0.8302, 0.9615], ["Ga", 0.2542, 0.7609, 0.6273], ["Ba", 0.7573, 0.0527, 0.7175], ["O", 0.5991, 0.1223, 0.7407], ["Ba", 0.8457, 0.889, 0.7764], ["O", 0.9203, 0.7479, 0.6446], ["O", 0.9878, 0.9569, 0.5986], ["O", 0.5727, 0.1718, 0.682], ["O", 0.988, 0.1522, 0.8093], ["Ga", 0.1757, 0.6449, 0.8858], ["Ba", 0.5126, 0.2805, 0.8259], ["O", 0.1642, 0.8171, 0.5994], ["O", 0.7178, 0.3282, 0.8667], ["Ga", 0.1874, 0.8647, 0.6902], ["O", 0.0439, 0.6656, 0.695], ["Ba", 0.7435, 0.6018, 0.9446], ["O", 0.5163, 0.0312, 0.9633], ["O", 0.8646, 0.6389, 0.5943], ["O", 0.5591, 0.1934, 0.9138], ["O", 0.6641, 0.3449, 0.964], ["Ga", 0.4763, 0.1067, 0.7146], ["Ba", 0.9529, 0.4406, 0.6069], ["Ga", 0.5754, 0.4102, 0.7176], ["O", 0.8337, 0.4594, 0.6542], ["O", 0.9882, 0.5687, 0.883], ["O", 0.5443, 0.4313, 0.6816], ["O", 0.6481, 0.8283, 0.5961], ["Ba", 0.8117, 0.4549, 0.7795], ["O", 0.6196, 0.9316, 0.7759], ["Ba", 0.1508, 0.3842, 0.7402], ["O", 0.7612, 0.1821, 0.6433], ["Ga", 0.1683, 0.9962, 0.9476], ["Ga", 0.9948, 0.8043, 0.6112], ["O", 0.1105, 0.5965, 0.6411], ["Ga", 0.6782, 0.1516, 0.6101], ["Ga", 0.8625, 0.0052, 0.9503], ["O", 0.9994, 0.0981, 0.7387], ["O", 0.1009, 0.274, 0.9097], ["O", 0.4265, 0.2346, 0.7248], ["Ga", 0.0591, 0.0672, 0.8296], ["O", 0.8656, 0.1625, 0.9632], ["O", 0.8341, 0.1633, 0.5946], ["Ga", 0.1708, 0.6647, 0.9495], ["O", 0.2436, 0.1293, 0.8237], ["O", 0.0011, 0.5303, 0.9638], ["Ba", 0.0678, 0.3262, 0.6614], ["O", 0.1526, 0.3459, 0.5972], ["Ga", 0.5951, 0.3419, 0.8903], ["Ba", 0.5356, 0.8781, 0.9255], ["O", 0.4659, 0.9284, 0.8398], ["O", 0.1305, 0.004, 0.9136], ["O", 0.2847, 0.6003, 0.8638], ["O", 0.1624, 0.809, 0.8329], ["O", 0.5791, 0.6672, 0.7867], ["O", 0.5869, 0.8052, 0.6979], ["O", 0.3496, 0.9205, 0.7084], ["Ba", 0.7757, 0.1337, 0.8343], ["O", 0.3167, 0.7057, 0.7982], ["Ga", 0.0647, 0.0861, 0.7052], ["O", 0.1165, 0.9559, 0.708]]}, "definitions": "The barrier for holes is the channel's valence edge less the insulator's, and that for electrons is the insulator's conduction edge less the channel's. By our own rule, the glass's valence edge passes over one filled level for every 20 anions, which in oxides usually puts it 0.2 to 0.7 eV under the highest, and with nitrogen can put it further. Its conduction edge passes over up to as many empty levels that are spread over fewer than ten atoms.", "run_times": ["r²SCAN and HSE06 on the channel's crystal (4 atoms): 11 s on 16 vCPUs (Intel Xeon).", "melt, quench and vibrations of the glass with PET-MAD, 6 runs (108 atoms): 1,372 to 1,955 s each on 4 vCPUs (AMD EPYC).", "r²SCAN relaxation of the glass in the DFT code, 6 runs (108 atoms): 368 to 705 s each on 16 vCPUs (Intel Xeon).", "levels of the glass in the DFT code, once with HSE06 and twice with dielectric-dependent PBE0, 6 runs (108 atoms): 578 to 1,204 s each on 16 vCPUs (Intel Xeon).", "melt and quench of the insulator on the channel with PET-MAD, 10 runs (292 atoms): 1,110 to 1,797 s each on 16 vCPUs (AMD EPYC, Intel Xeon).", "r²SCAN relaxation of the stack in the DFT code, 10 runs (382 atoms): 435 to 1,446 s each on 16 vCPUs (Intel Xeon)."]}